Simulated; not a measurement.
{"material": "amorphous SiO₂/largely crystalline HfO₂ with an oxide layer of 75% Th and 25% Al", "family": "dipole layers between amorphous silica and largely crystalline hafnia", "design": {"dopant": "Th", "codopant": "Al", "share": 25}, "added_cations_1e14_per_cm2": {"Al": 1.81, "Th": 5.44}, "method": "Learned potentials made this structure. NEP89 quenched the two films, and PET-MAD relaxed them, and then, with every mass set to 25 u, melted the middle of the stack at 5000 K, held it at 3200 K for 4.5 ps, cooled it to 1400 K in 9 ps and then to 100 K, and relaxed it. r²SCAN at 500 eV (PAW, Γ point, dipole correction) then relaxed it for up to 12 steps, towards 0.12 eV/Å. Atoms tagged 0 stayed where the potentials put them, and those tagged 2 moved as one body. The undoped stacks' and crystalline oxides' values were calculated beforehand in the DFT code, with the same PAW files. A threshold shift is the vacuum step of a blank, which is the same stack with a layer of HfO₂, less this stack's.", "check_against_measurements": "This method missed its check: for six elements, differences between mean shifts were 0.32 V off, where 0.25 was allowed and predicting no change gives 0.44. That supports a large change's direction, and not its size. The other quantities are unchecked. Measured with Al alone, in other stacks: +40 mV for each 10¹⁴/cm² (Suarez-Segovia et al., IEEE Electron Device Letters), and +0.12 V for 0.56 nm of its oxide (Zheng et al., IEEE Transactions on Electron Devices, 2022). No measured shift was compared for Th.", "limits": "There is no silicon channel, gate metal or fixed charge, and the layer was put at the interface by hand. The potentials have no explicit long-range electrostatics. PET-MAD's energies favour large dipoles more than r²SCAN's do, so it probably exaggerates differences between layers. The slab's free faces can set its gap. The melt's height is fixed by an assumed volume for each oxide, which the added thickness mostly repeats.", "note": "This is one small glass. Its step scatters from glass to glass by 0.6 to 1.2 V, depending on the layer, so only the mean of many is a prediction. A state's shares are as the DFT code divides it among the atoms, and another division would give other shares.", "zero_of_the_shifts": "The blank only adds HfO₂ to HfO₂, which should shift nothing, yet its vacuum step lies 0.26 ± 0.05 V from that of the stack with no layer, for an unknown cause. So the zero of these shifts is unsure by about that much, and those from the blank were mostly more negative than the measured ones. This layer's mean shift is negative from the blank and positive from the stack with no layer, so the calculation doesn't show which way it moves a threshold.", "threshold_shift_of_all_cells_V": {"mean": -0.252, "standard_error": 0.064, "cells": 127, "mean_from_the_stack_with_no_layer": 0.019}, "r2SCAN": {"vacuum_step_hafnia_less_silica_eV": -0.182, "slab_gap_eV": 2.078, "highest_filled_state_shares": {"O": 0.94, "Si": 0.0, "Hf": 0.01, "Th": 0.04, "Al": 0.0}, "lowest_empty_state_shares": {"O": 0.45, "Si": 0.55, "Hf": 0.0, "Th": 0.0, "Al": 0.0}, "threshold_shift_V": -1.445, "largest_force_left_eV_per_angstrom": 0.095, "dopants": {"Al": {"effective_coordination_number": 4.85, "oxygen_bond_angstrom": 1.872, "share_of_its_oxygens_on_Si": 0.1, "share_of_its_oxygens_on_Hf": 0.7}, "Th": {"effective_coordination_number": 5.43, "oxygen_bond_angstrom": 2.336, "share_of_its_oxygens_on_Si": 0.57, "share_of_its_oxygens_on_Hf": 0.36}}, "Si_O_Si_bridges": 38, "oxygens_on_one_Si": 18, "O_O_bonds": 0}, "structure_from_the_learned_potentials": {"cell_angstrom": [10.5, 10.5, 30.0], "elements": "O O O Si O Si Si Si O O O O O O Si O Si Si O O O O O O Si O Si O O Si Si Si O Si O O O Si Si O O O O O O O O Si O O O Si O Si O O O O O O Si O Si O Si O Si O Si O Si O O O O O O O Hf O O O O O O Hf Hf Hf O Hf O Hf O O Hf O O O O O O O O O O Hf O O Hf O O O O Hf O Hf Hf O O O O Hf O Hf O O Hf O O O Hf Hf O O Hf Hf Hf Hf O Hf Hf O O Hf O O Th O O Th O Th O Al O O O O Al Th O O Th O O Th O", "tags": "10100011111111100111100011000101010111110011101110101110000000100111000011211211212212221111122212121121122211221111222221211221111121222221222111111111111111111111111", "positions_angstrom": [[9.192, 7.387, 15.015], [4.009, 0.845, 6.035], [3.019, 3.982, 13.172], [4.506, 9.771, 6.15], [3.148, 3.468, 6.502], [2.521, 4.906, 7.098], [2.775, 4.953, 10.019], [8.393, 3.11, 9.302], [4.567, 9.148, 14.937], [3.323, 8.952, 11.499], [9.536, 9.272, 12.958], [1.184, 9.294, 14.348], [1.187, 5.036, 10.267], [8.244, 6.16, 12.95], [6.08, 0.19, 11.404], [4.399, 2.02, 8.395], [7.486, 9.611, 6.341], [4.112, 2.06, 10.015], [7.009, 8.371, 13.981], [3.042, 0.868, 10.348], [5.378, 9.919, 12.62], [7.993, 0.663, 6.2], [10.472, 0.589, 6.584], [8.596, 8.468, 5.927], [5.423, 8.643, 13.669], [6.501, 4.55, 8.911], [9.773, 7.464, 6.482], [3.448, 8.718, 5.438], [9.188, 4.302, 8.612], [4.22, 2.795, 16.389], [3.411, 1.947, 7.097], [7.825, 6.973, 14.286], [0.634, 7.739, 5.593], [8.992, 2.938, 12.516], [2.069, 1.305, 7.755], [2.888, 0.908, 12.958], [1.229, 7.531, 12.284], [0.644, 9.021, 12.864], [2.461, 7.635, 11.098], [7.605, 0.385, 11.902], [2.666, 6.396, 6.39], [0.243, 10.16, 8.98], [9.77, 8.111, 10.56], [3.516, 3.526, 10.438], [1.694, 7.951, 9.701], [9.349, 5.873, 6.41], [5.952, 9.784, 10.076], [2.695, 10.48, 11.661], [1.109, 10.089, 11.726], [8.902, 1.745, 8.478], [5.438, 1.639, 10.916], [9.834, 4.478, 7.123], [3.336, 6.261, 10.919], [8.736, 0.195, 13.06], [7.804, 6.369, 10.269], [1.863, 9.152, 7.278], [10.144, 7.732, 8.059], [6.03, 9.548, 5.568], [9.42, 3.087, 6.318], [0.948, 4.583, 7.272], [9.185, 1.55, 6.878], [3.348, 5.159, 8.456], [6.576, 6.071, 9.379], [7.209, 9.273, 7.904], [2.166, 7.961, 6.164], [8.416, 0.383, 14.624], [0.2, 8.551, 9.357], [8.407, 3.132, 10.886], [1.078, 0.036, 7.64], [4.611, 9.432, 7.747], [5.838, 8.989, 8.702], [5.655, 7.423, 9.09], [0.185, 9.33, 18.907], [3.843, 2.798, 19.707], [1.651, 4.301, 24.509], [1.068, 2.153, 18.648], [2.962, 7.897, 20.5], [4.09, 0.792, 24.559], [9.599, 7.505, 19.284], [8.706, 5.57, 19.194], [1.686, 2.555, 22.553], [10.496, 2.422, 15.489], [1.65, 0.801, 24.506], [6.903, 7.796, 24.51], [8.43, 0.112, 20.052], [5.528, 4.295, 23.036], [0.279, 4.298, 23.034], [8.196, 6.044, 24.134], [9.038, 2.621, 18.41], [9.8, 0.794, 18.898], [8.586, 7.739, 17.595], [1.857, 6.148, 20.478], [6.571, 4.06, 17.716], [4.093, 4.294, 24.56], [5.527, 0.794, 23.037], [9.34, 0.797, 24.562], [5.695, 0.638, 20.855], [1.688, 9.546, 22.552], [0.731, 6.22, 18.792], [9.343, 4.296, 24.559], [1.15, 0.333, 16.749], [3.902, 4.202, 17.196], [9.659, 2.549, 22.744], [7.952, 3.071, 13.711], [5.859, 4.704, 20.799], [8.194, 9.544, 24.135], [9.664, 9.549, 22.746], [4.411, 2.544, 22.746], [6.938, 9.512, 20.499], [3.837, 7.407, 17.279], [6.938, 6.047, 22.55], [9.662, 6.047, 22.74], [2.986, 0.617, 20.65], [5.033, 4.365, 18.991], [5.623, 7.728, 20.942], [7.522, 5.815, 17.328], [8.193, 2.546, 24.137], [4.412, 9.543, 22.744], [6.939, 9.541, 22.553], [6.902, 4.298, 24.506], [1.652, 7.795, 24.503], [4.477, 0.714, 19.261], [1.688, 6.043, 22.547], [2.346, 5.926, 17.061], [1.195, 4.178, 17.161], [4.413, 6.044, 22.744], [0.276, 0.8, 23.036], [8.054, 7.69, 20.525], [0.913, 4.238, 20.636], [3.158, 9.654, 18.664], [1.717, 9.527, 20.338], [1.971, 2.383, 20.461], [9.344, 7.794, 24.556], [0.506, 0.823, 20.82], [0.279, 7.795, 23.031], [5.531, 7.793, 23.037], [2.943, 6.043, 24.132], [2.942, 2.546, 24.135], [4.092, 7.793, 24.56], [10.14, 4.271, 18.451], [2.944, 9.543, 24.134], [6.936, 2.544, 22.554], [6.899, 0.795, 24.506], [4.465, 7.828, 19.104], [5.693, 9.472, 18.876], [2.942, 5.818, 15.211], [8.266, 2.438, 15.991], [5.263, 3.166, 15.22], [9.027, 4.612, 16.741], [2.815, 9.322, 16.213], [8.829, 0.404, 17.17], [9.83, 9.18, 16.046], [9.741, 1.464, 12.615], [1.256, 2.194, 16.796], [4.893, 7.178, 13.197], [0.488, 7.73, 20.924], [6.064, 6.384, 18.824], [6.869, 6.096, 15.351], [6.786, 6.299, 20.649], [1.58, 2.582, 13.63], [3.395, 5.708, 19.234], [1.295, 7.707, 16.61], [9.767, 6.021, 11.352], [10.262, 3.942, 12.556], [4.674, 1.591, 17.41], [4.631, 5.174, 14.109], [2.741, 2.327, 15.762]]}, "structure_after_r2SCAN": {"cell_angstrom": [10.5, 10.5, 30.0], "elements": "O O O Si O Si Si Si O O O O O O Si O Si Si O O O O O O Si O Si O O Si Si Si O Si O O O Si Si O O O O O O O O Si O O O Si O Si O O O O O O Si O Si O Si O Si O Si O Si O O O O O O O Hf O O O O O O Hf Hf Hf O Hf O Hf O O Hf O O O O O O O O O O Hf O O Hf O O O O Hf O Hf Hf O O O O Hf O Hf O O Hf O O O Hf Hf O O Hf Hf Hf Hf O Hf Hf O O Hf O O Th O O Th O Th O Al O O O O Al Th O O Th O O Th O", "tags": "10100011111111100111100011000101010111110011101110101110000000100111000011211211212212221111122212121121122211221111222221211221111121222221222111111111111111111111111", "positions_angstrom": [[9.24, 7.362, 14.808], [4.009, 0.845, 6.035], [3.071, 4.08, 13.132], [4.506, 9.771, 6.15], [3.148, 3.468, 6.502], [2.521, 4.906, 7.098], [2.788, 4.97, 10.024], [8.252, 3.183, 9.245], [4.711, 9.357, 14.961], [3.34, 8.98, 11.454], [9.556, 9.342, 12.903], [1.223, 9.324, 14.213], [1.205, 5.043, 10.244], [8.129, 6.206, 12.76], [6.096, 0.237, 11.353], [4.399, 2.02, 8.395], [7.486, 9.611, 6.341], [4.129, 2.086, 10.011], [7.062, 8.452, 13.899], [3.067, 0.896, 10.333], [5.395, 10.013, 12.588], [7.993, 0.663, 6.2], [10.472, 0.589, 6.584], [8.596, 8.468, 5.927], [5.465, 8.768, 13.673], [6.634, 4.45, 8.971], [9.773, 7.464, 6.482], [3.448, 8.718, 5.438], [9.188, 4.302, 8.612], [4.261, 2.892, 16.194], [3.411, 1.947, 7.097], [7.829, 7.011, 14.133], [0.634, 7.739, 5.593], [8.985, 2.983, 12.395], [2.069, 1.305, 7.755], [2.869, 0.922, 12.933], [1.251, 7.546, 12.222], [0.649, 9.048, 12.75], [2.49, 7.658, 11.057], [7.647, 0.399, 11.754], [2.666, 6.396, 6.39], [0.243, 10.16, 8.98], [9.794, 8.177, 10.578], [3.53, 3.546, 10.424], [1.705, 7.945, 9.662], [9.349, 5.873, 6.41], [5.91, 9.811, 10.048], [2.706, 10.502, 11.635], [1.122, 10.108, 11.616], [8.902, 1.745, 8.478], [5.476, 1.693, 10.87], [9.834, 4.478, 7.123], [3.361, 6.288, 10.879], [8.756, 0.265, 12.928], [7.955, 6.442, 9.981], [1.863, 9.152, 7.278], [10.144, 7.732, 8.059], [6.03, 9.548, 5.568], [9.42, 3.087, 6.318], [0.948, 4.583, 7.272], [9.185, 1.55, 6.878], [3.348, 5.159, 8.456], [6.631, 6.056, 9.303], [7.209, 9.273, 7.904], [2.166, 7.961, 6.164], [8.392, 0.482, 14.47], [0.208, 8.563, 9.352], [8.335, 3.166, 10.833], [1.078, 0.036, 7.64], [4.611, 9.432, 7.747], [5.838, 8.989, 8.702], [5.655, 7.423, 9.09], [0.134, 9.466, 18.715], [3.745, 2.944, 19.486], [1.566, 4.423, 24.299], [1.025, 2.218, 18.452], [2.879, 8.011, 20.272], [4.005, 0.914, 24.349], [9.531, 7.661, 19.098], [8.663, 5.704, 19.011], [1.601, 2.676, 22.343], [10.492, 2.562, 15.322], [1.565, 0.923, 24.296], [6.818, 7.918, 24.3], [8.372, 0.145, 19.852], [5.443, 4.417, 22.826], [0.194, 4.42, 22.824], [8.111, 6.166, 23.924], [8.98, 2.747, 18.343], [9.728, 0.918, 18.733], [8.542, 7.86, 17.382], [1.784, 6.268, 20.268], [6.531, 4.173, 17.55], [4.008, 4.416, 24.35], [5.442, 0.915, 22.827], [9.256, 0.919, 24.352], [5.636, 0.764, 20.652], [1.603, 9.668, 22.342], [0.647, 6.356, 18.599], [9.258, 4.418, 24.349], [1.119, 0.447, 16.501], [3.958, 4.41, 16.822], [9.574, 2.671, 22.534], [7.966, 3.127, 13.596], [5.774, 4.826, 20.576], [8.109, 9.666, 23.925], [9.579, 9.671, 22.536], [4.326, 2.666, 22.536], [6.846, 9.614, 20.295], [3.749, 7.506, 17.06], [6.853, 6.168, 22.34], [9.577, 6.168, 22.53], [2.92, 0.748, 20.467], [4.955, 4.488, 18.77], [5.527, 7.834, 20.729], [7.51, 5.908, 17.183], [8.108, 2.668, 23.927], [4.328, 9.665, 22.534], [6.854, 9.662, 22.343], [6.817, 4.42, 24.296], [1.567, 7.917, 24.293], [4.41, 0.837, 19.089], [1.604, 6.165, 22.337], [2.178, 6.116, 16.873], [1.183, 4.276, 17.042], [4.328, 6.166, 22.534], [0.192, 0.922, 22.826], [7.96, 7.794, 20.31], [0.823, 4.355, 20.415], [3.091, 9.787, 18.467], [1.655, 9.655, 20.129], [1.897, 2.504, 20.262], [9.259, 7.916, 24.346], [0.431, 0.949, 20.627], [0.195, 7.917, 22.821], [5.446, 7.915, 22.827], [2.859, 6.165, 23.922], [2.858, 2.667, 23.925], [4.008, 7.915, 24.35], [10.1, 4.374, 18.308], [2.859, 9.664, 23.924], [6.851, 2.666, 22.344], [6.815, 0.917, 24.296], [4.389, 7.943, 18.887], [5.61, 9.589, 18.673], [2.643, 6.02, 15.007], [8.201, 2.539, 15.834], [5.339, 3.171, 15.038], [8.995, 4.685, 16.588], [2.788, 9.466, 16.038], [8.808, 0.546, 16.983], [9.766, 9.249, 15.861], [9.761, 1.523, 12.476], [1.23, 2.303, 16.629], [4.849, 7.326, 13.248], [0.41, 7.852, 20.721], [5.992, 6.507, 18.609], [6.858, 6.169, 15.206], [6.699, 6.415, 20.441], [1.583, 2.694, 13.529], [3.317, 5.812, 19.024], [1.18, 7.906, 16.509], [9.8, 6.057, 11.307], [10.24, 4.007, 12.447], [4.708, 1.766, 17.287], [4.523, 5.336, 14.238], [2.763, 2.408, 15.644]]}, "run_times": ["melt and quench of 2 cells with the learned potential PET-MAD, 64 runs (167 atoms): 3,600 to 5,682 s each on 4 vCPUs (AMD EPYC).", "r²SCAN relaxation, 127 runs (167 atoms): 162 to 1,112 s each on 16 vCPUs (AMD EPYC, Intel Xeon).", "HSE06 single point, 4 runs (167 atoms): 688 to 862 s each on 16 vCPUs (AMD EPYC, Intel Xeon)."]}